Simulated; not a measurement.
{"property": "migration barrier of a dopant or an impurity", "host": "ZnSe", "host_structure": "zinc-blende", "guest": "Mo", "defect": "interstitial Mo", "charge": 3, "unpaired_electrons": 3, "choice_of_charge": "A rough first look in r²SCAN tried the charges +4, +3, +2, +1 and 0, and set aside +4, for which it had no lowest form that held its carriers. This one was taken as the lowest of the rest over part of the gap. It needn't be the stable one at a given Fermi level.", "definition": "The highest point of the lowest path that was found on which the guest can travel without end in at least one direction, counted from the defect's lowest form (a form is a relaxed local minimum), at a fixed charge and spin. As for diffusion in equilibrium, the path needn't pass through that form, though a guest that starts there has to get out of it first. The guest may take a host atom's site while that atom stays beside it (within 3.3 Å for the lowest form, unless the path has a lower one, and about 4.7 Å on the way, or 0.3 Å more in the larger cell). It leaves out the energy to form the defect, and any trapping at others.", "method": "Plane-wave PAW DFT in our DFT code, on the host's r²SCAN lattice, with the supercell fixed and all atoms free. Forms were relaxed from many starts and joined by climbing-image elastic bands, in r²SCAN at 420 eV, in 64 sites with 2×2×2 k-points. The search then went on from its low forms and hops in 128 sites with one mean-value k-point. In all it took 121 relaxations and 66 bands in r²SCAN. r²SCAN's barrier is from single points on the deciding structures, at 520 eV with 2×2×2 k-points. HSE06's adds to each of those the change from r²SCAN to HSE06 in the 64-site cell, where both relaxed the forms and the bands. HSE06 had no search of its own. The number of unpaired electrons was held, and a path on which it changes could be lower. A charged cell has a uniform background, and no correction, which would nearly cancel in a barrier. There is no zero-point, thermal, spin–orbit or added dispersion term.", "known_errors": "Against measured barriers of interstitials, r²SCAN missed 13 in covalent semiconductors, mostly silicon, by 0.11 eV on average (at worst 0.75 too low); 5 of H, Li and He in TiO₂, SnO₂ and In₂O₃ by 0.42 eV on average (at worst 1.15 too low); and 10 loosely measured ones, most in nitrides, by 0.43 eV on average (at worst 1.15 too low). HSE06 did about as well. None was of a halogen or in HfO₂, ZrO₂ or Al₂O₃, and a measured barrier can include trapping or be along a harder direction. The search can miss a lower form or path. A second one, with other random starts and twice the effort, moved 3 of 97 barriers by over 0.1 eV. VASP, on the same structures, came within 0.02 eV of 18 r²SCAN barriers of closed-shell defects in hosts with a gap, on average, and 0.11 at worst.", "migration_barrier_eV": {"r2SCAN": 1.44, "HSE06": 1.56}, "r2SCAN_barrier_is_for_travel": "in all three dimensions", "directions": {"about": "These are r²SCAN's as relaxed, and those by extent count from form A. Directions and planes are in the conventional cell, and stand for their equivalents, which together may span more dimensions than one path does. All but the lowest had a lighter search, and so are upper bounds.", "r2SCAN_barriers_by_extent_of_travel_eV": {"in all three dimensions": 1.38}}, "path": {"about": "Structures and energies here are r²SCAN's as relaxed, before the final single points, and energies count from form A. A letter stands for all of a form's copies by symmetry, and a hop may be taken either way. Up to five of the lowest forms are listed, with those on the path. Other atoms than those named may lie well off their sites.", "forms": {"A": {"r2SCAN_energy_eV": 0.0, "is": "Mo between the sites. Nearest to the guest are 6 Se at 2.74 to 2.75 Å and 4 Zn at 2.77 to 2.78 Å."}, "B": {"r2SCAN_energy_eV": 0.9, "is": "Mo on a site of Zn, with a displaced Zn atom 3.1 Å from it. Nearest to the guest are 4 Se at 2.49 to 2.54 Å and 1 Zn at 3.08 Å."}, "C": {"r2SCAN_energy_eV": 0.99, "is": "Mo on a site of Zn, with a displaced Zn atom 2.8 Å from it. Nearest to the guest are 4 Se at 2.48 to 2.53 Å and 1 Zn at 2.76 Å."}, "D": {"r2SCAN_energy_eV": 1.0, "is": "Mo between the sites. Nearest to the guest are 4 Se at 2.49 to 2.50 Å and 6 Zn at 2.97 to 3.09 Å."}}, "hops": [{"hop": 1, "between": ["A", "B"], "largest_moves": "Zn by 2.7 Å and Mo by 2.5 Å", "r2SCAN_energies_along_it_eV": [0.0, 0.14, 0.49, 0.78, 0.81, 0.83, 1.11, 1.38, 1.14, 0.96, 0.88], "is_the_highest": true, "its_moments_or_occupations_change_on_the_way": true}], "a_sequence_of_hops_that_repeats": [1, 1], "at_the_highest_saddle": "Nearest to the guest are 3 Se at 2.46 to 2.50 Å."}, "other_spins_with_energies_over_this_lowest_form": [{"unpaired_electrons": 1, "lowest_form_eV": {"r2SCAN_in_the_smaller_cell": 0.59}, "top_of_its_path_eV": {"r2SCAN_in_the_smaller_cell": 1.99}}], "r2SCAN_as_relaxed_by_sites_in_the_supercell_eV": {"64": 1.5, "128": 1.38, "64, for the larger cell's form and saddle": 1.5}, "structures": {"about": "The cells are the host's r²SCAN ones. The atoms are those within 4.5 Å of the guest, in Å from it, as r²SCAN relaxed them. The saddle needn't lie beside the lowest form.", "space_group": "F-43m (216)", "conventional_cell_ang": [[5.666, 0.0, 0.0], [0.0, 5.666, 0.0], [0.0, 0.0, 5.666]], "supercell_ang": [[0.0, 11.332, 11.332], [11.332, 0.0, 11.332], [11.332, 11.332, 0.0]], "lowest_form": ["Mo 0.00 0.00 0.00", "Se 0.00 0.00 2.74", "Se -2.74 0.00 0.00", "Se 0.00 -2.74 0.00", "Se 0.00 2.75 0.00", "Se 0.00 0.00 -2.75", "Se 2.75 0.00 0.00", "Zn 1.60 -1.60 -1.60", "Zn 1.60 1.60 1.60", "Zn -1.61 -1.60 1.60", "Zn -1.61 1.60 -1.60"], "highest_saddle": ["Mo 0.00 0.00 0.00", "Se 0.83 0.85 2.15", "Se 0.83 -2.15 -0.85", "Se -2.16 0.89 -0.89", "Zn 2.28 2.25 0.66", "Zn 2.28 -0.66 -2.25", "Zn -0.48 2.39 -2.39", "Zn -3.33 -0.63 0.63", "Se -1.98 -2.04 2.04", "Se 3.60 0.76 -0.76", "Se 0.79 3.62 -0.75", "Se 0.79 0.75 -3.62", "Zn 2.26 -0.73 3.55", "Zn 2.26 -3.55 0.73", "Zn -0.73 2.25 3.58", "Zn -0.73 -3.58 -2.25", "Zn -3.61 2.41 0.76", "Zn -3.61 -0.76 -2.42"]}, "warnings_in_any_run_including_those_set_aside": {"cutoff_below_recommended": "The cutoff of 420 eV is below the recommended 500 eV.", "changed_orbitals": "An atom's p, d or f electrons moved to other orbitals or atoms between two SCF runs.", "neb_electronic_states": "The barrier may be based on energies from two different electronic states.", "neb_end_point": "The last end point is at least 0.788 eV higher than another geometry on the same side of the energy maximum, so the barrier from this end point is underestimated.", "unstable_start": "The SCF energy dropped by 0.393 eV from the starting state, which is more than expected."}, "run_times": ["a first look at one charge, with several r²SCAN relaxations side by side, in our DFT code (65 atoms): 4,354 s on 16 vCPUs (AMD EPYC).", "a stretch of the search, which is many r²SCAN relaxations and elastic bands, in our DFT code, 13 runs (65 to 129 atoms): 929 to 10,884 s each on 32 vCPUs (AMD EPYC, Intel Xeon).", "r²SCAN single point, in our DFT code, 6 runs (65 atoms): 61 to 269 s each on 16 vCPUs (AMD EPYC, Intel Xeon).", "r²SCAN single point, at the higher cutoff and on the finer mesh, in our DFT code, 4 runs (129 atoms): 381 to 540 s each on 16 vCPUs (AMD EPYC).", "relaxations in r²SCAN and then in HSE06, in our DFT code (65 atoms): 870 s on 16 vCPUs (AMD EPYC).", "elastic bands in r²SCAN and then in HSE06, with their ends' relaxations, in our DFT code, 5 runs (65 atoms): 1,676 to 4,929 s each on 32 vCPUs (AMD EPYC, Intel Xeon).", "HSE06 single point, in our DFT code (65 atoms): 528 s on 16 vCPUs (AMD EPYC)."]}